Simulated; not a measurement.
{"formula": "PbS", "space_group": "Pm-3m", "property": "Seebeck coefficient against doping and temperature", "of": {"carriers": "electrons"}, "method": {"name": "Boltzmann equation at a constant relaxation time, on HSE06's bands with spin–orbit coupling, as our own script fitted them to its levels and r²SCAN's", "program": "The DFT code and BoltzTraP2 26.3.1", "known_error": "In our tests on five undoped semimetals at 300 K, it had the wrong sign in two, and missed the measured coefficients by 8 to 79 μV/K, while it gave another, Fe₂VAl, a false gap of about 1 eV. In later tests with the DFT code on ScAs and WSi₂, whose bands overlap by over 1 eV, it had the right signs, and missed their small coefficients by up to 7 μV/K. Our only test on a doped crystal whose bands overlap by over 0.1 eV in r²SCAN was Cu₃SbSe₄, which is really a semiconductor, and there it missed measured coefficients by up to 370 μV/K."}, "notes": ["BoltzTraP2 interpolated the bands from 714 k-points that symmetry leaves distinct, and misses further points near the edges by about 12 meV.", "Each mass is that of one parabolic band with as many electrons and the same conductivity or Seebeck coefficient. Those are of the electrons alone, and count the undoped crystal's own among them.", "While one sign of carrier conducts, the coefficient depends on how the relaxation time changes with energy, and not on its length. The second set of values has scattering in proportion to the density of states, which in doped crystals missed measurements by more, nearly always falling short, and sometimes had the wrong sign. Among undoped semimetals it had the measured sign in CoSi, NbP, NbAs, TaAs and ScAs, but on r²SCAN's bands not in Fe₂VAl.", "Doping only moves the Fermi level in the static crystal's bands, which is crude at 10²¹ per cm³. Phonon drag and polarons are left out, and whether the crystal can be so doped or so heated isn't calculated."], "caution": "Some of these results are doubtful; see the notes after them.", "values": {"net_doping_per_cm3": [1e+18, 1e+19, 1e+20, 1e+21], "seebeck_coefficient_microvolt_per_K": {"300 K": [40, 40, 40, -11], "600 K": [71, 71, 69, 1], "900 K": [84, 84, 81, 9]}, "seebeck_coefficient_with_scattering_by_density_of_states_microvolt_per_K": {"300 K": [-22, -22, -28, -19], "600 K": [-74, -75, -78, -32], "900 K": [-76, -76, -76, -34]}, "conductivity_over_relaxation_time_1e18_per_ohm_m_s": {"300 K": [120, 120, 110, 76], "600 K": [120, 120, 120, 83], "900 K": [130, 130, 120, 92]}, "undoped_seebeck_coefficient_microvolt_per_K": {"300 K": 40, "600 K": 71, "900 K": 84}, "undoped_seebeck_coefficient_with_scattering_by_density_of_states_microvolt_per_K": {"300 K": -22, "600 K": -74, "900 K": -76}, "undoped_conductivity_over_relaxation_time_1e18_per_ohm_m_s": {"300 K": 120, "600 K": 120, "900 K": 130}, "undoped_carriers_of_each_sign_per_cm3": {"300 K": 7.4e+20, "600 K": 7.8e+20, "900 K": 8.3e+20}, "fermi_level_above_the_conduction_band_bottom_eV": {"300 K": [1.23, 1.23, 1.24, 1.4], "600 K": [1.25, 1.25, 1.26, 1.43], "900 K": [1.28, 1.28, 1.29, 1.46]}, "conductivity_mass_in_electron_masses": {"300 K": [0.34, 0.34, 0.34, 0.38], "600 K": [0.35, 0.35, 0.35, 0.38], "900 K": [0.36, 0.36, 0.36, 0.38]}, "seebeck_mass_in_electron_masses": {"300 K": [0.4, 0.39, 0.34, 0.51], "600 K": [0.29, 0.29, 0.29, 0.34], "900 K": [0.3, 0.31, 0.31, 0.36]}, "highest_power_factor_over_relaxation_time_1e10_W_per_m_K2_s": {"300 K": 0.98}, "doping_at_that_power_factor_per_cm3": {"300 K": 1e+21}, "seebeck_coefficient_at_that_power_factor_microvolt_per_K": {"300 K": -11}, "overlap_of_these_bands_eV": 1.34}, "structure": {"cell": {"a": 3.637}, "sites": [["Pb", "1a", 0, 0, 0], ["S", "1b", 0.5, 0.5, 0.5]], "relaxed_in": "r²SCAN", "starting_structure": "a calculated one from the Materials Project"}, "ground_state": {"method": "r²SCAN", "program": "dft", "energy_above_hull_meV_per_atom": 265, "magnetic_order": "none"}, "notes_on_the_results": {"notes": ["The bands are r²SCAN's, corrected by a fit to HSE06's own levels at 62 k-points. Near the edges the fit misses a point that is left out of it by about 8 meV, on average.", "The bands have an overlap of 1.34 eV, against an overlap of 1.38 eV in r²SCAN with spin–orbit coupling. A narrow gap or an overlap can change much with the method, and these results with it.", "Within 0.3 eV of their bottom, the conduction bands have minima at R (one valley). Valleys with a barrier of under 15 meV between them count as one.", "If the real crystal has a gap, even HSE06 may leave it too narrow or closed, since the structure was relaxed without one, which can move the bonds that set it.", "The undoped crystal's own electrons and holes change the coefficient by 10 μV/K or more up to 10²⁰ per cm³ at 300 K, up to 10²¹ at 600 K and up to 10²¹ at 900 K, and the second set's often at heavier doping and lower temperature too. Those values, of which some even have their sign reversed, hang on the overlap, and on giving electrons and holes the same relaxation time.", "The undoped values hang on the overlap, and the coefficient above all on the assumption that electrons and holes have the same relaxation time. At 300, 600 and 900 K the two sets disagree even in its sign, so the bands alone don't settle it.", "The highest power factor is sought among the dopings of 10¹⁷ to 10²¹ per cm³ that give the coefficient the carriers' own sign, and leave the Fermi level within 0.5 eV of the overlap. At 300 K it is still rising at one of those limits. At 600 and 900 K there is no such doping. At 300 K its coefficient is under 100 μV/K in size, so the carriers' own conduction of heat would leave a poor thermoelectric.", "The remaining notes are on the crystal's structure and ground state.", "The crystal lies 265 meV per atom above another structure of this formula, a measured one (COD 9013402) in space group Fm-3m.", "Spin–orbit coupling takes the ground state's density of states at the Fermi level from 0.18 to 0.35 per eV per atom."]}, "run_times": {"this_property": ["r²SCAN+SOC single point with band energies, 7 runs (2 atoms, 11×11×11 k-mesh): from 7 s (bands at 14 k-points) to 17 s (bands at 269 k-points) on 4 vCPUs (AMD EPYC), summing to 77 s.", "Gaussian-process model of a hybrid's correction to the bands, 3 runs: 2 to 3 s each on 4 vCPUs (AMD EPYC), summing to 7 s.", "HSE06+SOC single point with band energies, 2 runs (2 atoms, 128 k-points, light settings): 14 s (bands at 28 k-points) and 16 s (bands at 20 k-points) on 16 vCPUs (AMD EPYC).", "BoltzTraP2, band interpolation and Boltzmann transport (2 atoms, 6 bands, 714 irreducible k-points): 32 s on 4 vCPUs (AMD EPYC).", "BoltzTraP2, band interpolation and search for valleys (2 atoms, 6 bands, 714 irreducible k-points): 29 s on 4 vCPUs (AMD EPYC).", "Together these used 18 vCPU-minutes."]}}